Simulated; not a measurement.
{"formula": "Sr2BiV3O11", "space_group": "P-1", "property": "point defect", "of": {"defect": "Si on V's site", "site": ["V", "2i", 0.3683, 0.5769, 0.237]}, "method": {"name": "r²SCAN supercell at one k-point, searched from several starting structures in PBEsol, relaxed in VASP, given its energies by single points in our DFT code, corrected for its size, and set against HSE06's band edges", "program": "VASP 6.6.1 for the supercells' structures, with our DFT code for their energies, our DFT code for the band edges and the permittivity, and pydefect 0.10.1 for the correction", "known_error": "Twenty-four acceptors' levels were 0.26 eV from measured ones on average, and mostly too deep, and localised holes were up to 0.8 eV too deep; formation energies were 0.5 eV off for Schottky and Frenkel pairs, nearly all in halides, and a like calculation of neutral oxygen vacancies was 0.8 eV off. All those tests but the oxygen vacancies' had VASP's energies for the supercells, and not our DFT code's. The cells weren't relaxed again in our DFT code, which would usually change the energies only slightly. A capture's relaxation and emission peak are more sensitive to that."}, "notes": ["Only the nearest neighbours are listed, so longer bonds may be left out. In such a compound of Bi and V, HSE06's gap may be too wide as well as too narrow, and the levels' depths err with it. The edges' error also passes into the formation energies of charged states, and of those with a shallow or localised carrier."], "caution": "Some of these results are doubtful; see the notes after them.", "values": {"host_band_gap_eV": 4.05, "stable_charges": [0, -1], "further_charges_may_be_stable": true, "transition_levels": [{"charges": "0/-1", "above_valence_band_eV": 1.23, "below_conduction_band_eV": 2.82, "kind": "hole localised at the defect"}], "formation_energy_with_fermi_level_at_valence_band_top_eV": {"0": 1.45, "-1": 2.68}, "formation_energy_with_fermi_level_in_mid_gap_eV": 0.65, "growth_for_these_energies": {"favours_the_defect": "most", "chemical_potentials_from_elements_at_0_K_eV": {"Si": -6.86, "V": -6.42}, "in_equilibrium_with": ["O₂ gas at 1000 K and 1 bar", "solid Sr₂V₂O₇ from the Materials Project", "solid SiO₂ from the Materials Project", "solid Bi₄Si₃O₁₂ from the Materials Project"]}, "unpaired_electrons": {"0": 1, "-1": 0}, "capture_of_a_carrier": {"charge_before": 0, "captures": "electron", "zero_phonon_line_eV": 2.82, "relaxation_energy_eV": 1.25, "mean_phonon_energy_meV": 63, "huang_rhys_factor": null, "classical_barrier_to_nonradiative_capture_eV": 0.49, "emission_peak_if_radiative_eV": 1.56, "emission_width_at_300_K_eV": 0.72}}, "structure": {"cell": {"a": 6.984, "b": 7.009, "c": 10.225, "alpha": 98.87, "beta": 95.76, "gamma": 92.54}, "sites": [["Sr", "2i", 0.147, 0.2543, 0.4761], ["Sr", "2i", 0.1583, 0.6079, 0.8646], ["Bi", "2i", 0.3468, 0.076, 0.1406], ["V", "2i", 0.1392, 0.1114, 0.8351], ["V", "2i", 0.3423, 0.7634, 0.5391], ["V", "2i", 0.3683, 0.5769, 0.237], ["O", "2i", 0.0451, 0.0578, 0.2327], ["O", "2i", 0.084, 0.2584, 0.9726], ["O", "2i", 0.1634, 0.4655, 0.2633], ["O", "2i", 0.1861, 0.9139, 0.489], ["O", "2i", 0.2002, 0.2576, 0.7301], ["O", "2i", 0.1998, 0.6041, 0.5986], ["O", "2i", 0.3276, 0.7493, 0.1375], ["O", "2i", 0.3285, 0.9719, 0.8927], ["O", "2i", 0.4686, 0.1264, 0.3506], ["O", "2i", 0.4734, 0.6596, 0.4055], ["O", "2i", 0.4926, 0.4026, 0.1561]], "relaxed_in": "r²SCAN", "starting_structure": "a calculated one from the Materials Project"}, "ground_state": {"method": "r²SCAN", "program": "our DFT code", "energy_above_hull_meV_per_atom": 0, "magnetic_order": "none"}, "notes_on_the_results": {"notes": ["Charges from +1 to −1 were calculated, in a supercell of 68 atoms whose images lie 9.7 Å apart. There, at one mean-value k-point, away from Γ, VASP relaxed eleven defect structures with PBEsol, and then, with r²SCAN, the best at each charge that the defect held. A relaxation stops, often at its first step in the second functional, once it is predicted to gain under 4 meV more in the first or 8 meV in the second, and that gain is counted. One that runs out of steps may have up to 50 meV left. The size correction (after Kumagai and Oba) uses a static permittivity of 12.8 to 20.0 by axis. Of three sites it is on the one that is lowest at a charge of −1, by 0.11 and 0.29 eV in PBEsol. Its other charges were started only there, and on another site its levels may differ.", "Aligned by the mean electrostatic potential, HSE06's valence-band top lies 0.52 eV below r²SCAN's, and its conduction-band bottom 0.50 eV above r²SCAN's, whose gap is 3.03 eV with the supercell's settings. These values leave out spin–orbit coupling, which narrows the ground state's gap by 0.09 eV. Unless it is said below, a deep level stays put while those edges move, so its depth changes by that edge's shift.", "The formation energies and levels are from single points in our DFT code with r²SCAN, at the same k-point, on the structures that VASP relaxed: the perfect cell's and the defect's at charges of +1, 0 and −1, and also as the trapped hole distorts it. The elements' energies are our DFT code's too, as the chemical potentials are. The structures, the spins, the orbitals that decide which states count and the relaxation that follows a capture are VASP's. So are r²SCAN's own gap and band edges above, and the energy by which the perfect crystal traps a carrier, which therefore compares only roughly with the energies here.", "At the level (0/−1) the hole is localised on a single O (one with 1 Bi, 1 Si and 2 Sr neighbours). Its energy is taken from the orbital that it empties, in the distorted cell with that orbital filled, since r²SCAN would spread it out, and moves with the valence-band top from r²SCAN to HSE06. It isn't known whether the defect can turn positive, since no starting structure put a second hole into the first one's distortion.", "At a charge of −1, it has 4 O at 1.63 to 1.68 Å, where V had 4 O at 1.66 to 1.80 Å. At a charge of 0 the defect has the localised hole. 74% of its orbital is on one O, with 16% on another O nearby. The first O's bond to Si, of 1.63 Å, lengthens by 0.04 Å, its 2 bonds to Sr, of 2.47 to 2.70 Å, lengthen by between 0.06 and 0.22 Å, and its bond to Bi, of 2.55 Å, lengthens by 0.69 Å. The O moves 0.43 Å relative to those neighbours.", "At a charge of 0 the defect can capture an electron from the conduction-band bottom, which frees 2.82 eV. The atoms then move, by 6.2 amu^½ Å in mass-weighted distance, and give 1.25 eV to phonons, so the emission peaks at 1.56 eV. Of that relaxation, 0.40 eV is the correction for the cell's size, mostly for the ions' polarisation beyond it. The motion and its forces are only those within the cell. By the forces that set off that motion, the phonons' mean energy is 63 meV, and so the Huang–Rhys factor is 20. That makes the band 0.66 eV wide at half its height in the cold, and 0.72 eV at 300 K. The two states' parabolas cross 0.49 eV up, which is the classical barrier to capture without light. Any error in HSE06's gap passes into these energies. Stiff modes rule the phonons' mean energy, and far softer ones the atoms' motion, so that Huang–Rhys factor can't be trusted. The electron is taken from its band's edge, though by this method it first traps itself in this crystal, by 0.73 eV, which would lower the zero-phonon line by as much. In our tests in GaN, this method's emission peaks were 0.15 to 0.9 eV too low.", "At a charge of +1, r²SCAN's own state would be stable. It is left out, since this method can't put a further hole's energy on the same footing as the trapped first one's, so the defect may well turn positive.", "These further numbers aren't settled. A state at a charge of +1 isn't counted, since this method can't put a further, loosely held hole on the same footing as the trapped first one. If it is counted, then by r²SCAN's own states, at +1, 0 and −1, without the trapped one, (+1/−1) lies 1.00 eV above the valence-band top.", "By this method a hole also traps itself in the perfect crystal, by 0.57 eV, so no more than the rest of its depth binds it to the defect.", "O₂ is taken as no richer than at 1000 K and 1 bar, and all else is at 0 K. With the Fermi level less than 1.37 eV below the conduction-band bottom its energy is below zero, so it would form until it had pushed the Fermi level back.", "The remaining notes are on the crystal's structure and ground state.", "Without spin–orbit coupling, a wide gap in r²SCAN of an oxide of Bi is typically within about 10% of the measured edge of absorption."]}, "run_times": {"this_property": ["Our DFT code, r²SCAN single point (34 atoms, 24 k-points): 10 s on 16 vCPUs (AMD EPYC).", "Our DFT code, HSE06 single point with band energies (34 atoms, 12 k-points, bands at 2 k-points): 3.6 min on 16 vCPUs (AMD EPYC).", "Our DFT code, r²SCAN single point with band energies (34 atoms, 40 k-points, bands at 4 k-points): 15 s on 16 vCPUs (AMD EPYC).", "Our DFT code, r²SCAN DFPT Γ-point phonons, permittivity and Born charges with their ground state (34 atoms, 24 k-points, further k-points of its own for the field's response): 2.3 min on 16 vCPUs (Intel Xeon).", "pydefect, finite-size charge corrections, 20 runs: 2 to 7 s each on 4 vCPUs (AMD EPYC), summing to 61 s.", "Our DFT code, r²SCAN single point, 5 runs (68 atoms, 1 k-point): from 14 s to 39 s (spin-polarised) on 4 vCPUs (Intel Xeon), summing to 1.9 min.", "Our DFT code, r²SCAN single point with band energies (34 atoms, 40 k-points, bands at 12 k-points): 90 s on 4 vCPUs (Intel Xeon).", "Its runs, timed or not, include those on the perfect crystal, and any on an element, but not those behind its hull of competing phases."]}}